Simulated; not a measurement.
{"about": "The threshold displacement energy is the least kinetic energy that one atom of a crystal has to be given for a defect to be left behind. It decides which ions and electrons damage the crystal in plasma etching, ion implantation and electron microscopy, and it depends strongly on the direction of the kick.", "case": "Al, bonded to 6 O, in Al2O3 (corundum structure), kicked in one direction (random direction 1, along [0.57 0.43 −1 −0.31], 3° from pointing at a bonded neighbour)", "series": ["Displacing Al, bonded to 6 O, in Al2O3 (corundum structure), as the kick's direction (indexed in hexagonal axes) changes", "Displacing an atom A, bonded to 6 X, in crystals A2X3 of the corundum structure, with the kick's direction fixed (random direction 1, along [0.57 0.43 −1 −0.31], 3° from pointing at a bonded neighbour), as the crystal changes"], "method": "Born–Oppenheimer molecular dynamics in r²SCAN, in VASP (plane waves to 400 eV, the PAW files Al_GW, O_GW_new, the Γ point alone, no spin, and Gaussian smearing of 0.1 eV), in a cell of 190 atoms at the lattice constants of r²SCAN. One atom of the relaxed crystal is given the kick, and our own velocity Verlet integrator moves the atoms on VASP's forces. Friction on the half of the atoms that lie farthest from the kick stands in for the rest of the crystal. A trajectory ends once every atom is back on a site of its own element, though not necessarily its first one, or once the damage has stopped changing. What is left is then relaxed, and counts as damage if an atom is still out of place and the cell lies over 0.5 eV above the perfect one. The kick is raised in strides of 20%, or more while no atom gets far, and the first stride that leaves damage is halved. Where an atom first went over 1.8 bonds and came back, at under two thirds of the threshold, the kicks 9.5% on either side are tried too.", "limits": "The nuclei are classical and start at rest, with no thermal or zero-point motion, which would blur the threshold. The electrons stay in their lowest state without spin, so excited states and doping play no part. The cell as a whole is neutral, though a vacancy and an interstitial in it can take opposite charges. Damage counts as lasting if it's still there at the end, however small the barrier to its healing, so much of it may not survive at room temperature. A stronger kick doesn't always leave more damage, and a narrow window of damage can be missed between the kicks that were tried, or below them.", "tests_of_the_method": "The cell's size, the friction and the rules for ending a trajectory were tested without DFT, on 180 thresholds in eight classical models of Si, diamond, SiC, GaN, CdTe, quartz and MgO, against longer runs in cells of about 4,000 atoms with no friction, and with the damage relaxed in both. Of the thresholds for any damage, 60% were the same and 86% within 20%, but 8% differed by over a factor of 1.5, and those for a vacancy and an interstitial did about as well. In the same models a search in steps of 9.5% found a lower window of damage in a tenth of the cases, a median 30% lower. The PAW files' errors at short range are from two free atoms' energy in r²SCAN, in VASP at 400 eV, less that with all electrons, in PySCF. Of 24 relaxed vacancy–interstitial pairs that were drawn at random (in Al2O3, AlN, GaAs, Ge, MgO, Si3N4, SiC, SiGe, SiO2), and run for 0.5 ps at about 250 K, 24 lasted. ", "lab_check": "In oxides this method missed its check against measurements. It sets r²SCAN's least threshold for a vacancy and an interstitial, over 10 to 16 directions, against one study's least threshold for each atom, as measured by irradiation with electrons: Al in Al2O3, 16.4 against 18 eV (−9%, Radiation Effects 74, 181 (1983)); O in Al2O3, 21.6 against 76 eV (−72%, Radiation Effects 74, 181 (1983)); O in MgO, 19.7 against 49 eV (−60%, J. Chem. Phys. 90, 807 (1989)). Other measurements for O in Al2O3 run from 40 to 90 eV. The median error is 60%, against a pass mark of 25%. Of the 3 pairs whose measured values differ by a factor of 1.5 or more, 3 are in the right order, against a mark of 80%, and the error in their log ratios is 81% of those ratios' size, against a mark of 50%. That is 3 of the 6 atoms that were planned, and the rest were left out for their cost and their little use in chips. Our damage may be among any element and has to last only a picosecond or less, whereas a measurement is put down to one element, and sees only defects that last far longer. The cause of the miss isn't known. These lowest pairs were each run for 0.5 ps at about 280 K and at 890 K. That of O in Al2O3 healed in one of its two runs, but the next lowest, at 23.7 eV, lasted, as did the other two.", "crystal_in_r²SCAN": {"name": "Al2O3 (corundum structure)", "axes_in_which_directions_are_indexed_Å": {"a": [4.753, 0.0, 0.0], "b": [-2.376, 4.116, 0.0], "c": [0.0, 0.0, 12.973]}, "volume_per_atom_Å³": 8.46, "masses_Da": {"Al": 26.98, "O": 16.0}, "shortest_distance_between_the_supercell's_images_Å": 12.7, "the_struck_atom's_bonds_Å": {"O": [1.85, 1.85, 1.85, 1.97, 1.97, 1.97]}, "the_struck_atom's_Bader_charge": 2.52, "mean_Bader_charges": {"Al": 2.52, "O": -1.68}}, "direction": {"name": "random direction 1, along [0.57 0.43 −1 −0.31], 3° from pointing at a bonded neighbour", "unit_vector": [0.494, 0.717, -0.491], "atoms_near_its_line": [{"element": "O", "ahead_Å": 1.85, "aside_Å": 0.08}, {"element": "Al", "ahead_Å": 2.79, "aside_Å": 1.6}, {"element": "Al", "ahead_Å": 3.22, "aside_Å": 1.35}, {"element": "O", "ahead_Å": 3.84, "aside_Å": 1.6}, {"element": "O", "ahead_Å": 4.16, "aside_Å": 1.16}]}, "threshold_displacement_energy_in_r²SCAN": {"for_any_lasting_damage": {"eV": 37.4, "between_eV": [35.7, 39.1]}, "for_a_vacancy_and_an_interstitial": {"eV": 37.4, "between_eV": [35.7, 39.1]}, "about": "Each is the middle of the two kicks that it lies between. The second needs an empty site: one that is left over when as many sites as possible are each given an atom of their own, within 0.8 of their shortest bond, or 0.65 for an atom of another element that has a nearer site. The second is usually sought up to three times the first, or 153 eV. The first also counts switched bonds and swapped atoms, if they cost over 0.5 eV. Either counts damage among any of the crystal's elements, and not only the struck one."}, "kicks_tried_in_r²SCAN": [{"kick_eV": 11.9, "outcome": "no damage: the crystal healed", "farthest_move_of_the_struck_atom_Å": 0.75, "most_kinetic_energy_of_another_atom_eV": 6.0, "fs": 59, "steps": 28, "drift_in_energy_as_percent_of_the_kick": 1.0}, {"kick_eV": 17.2, "outcome": "no damage: the crystal healed", "farthest_move_of_the_struck_atom_Å": 0.85, "most_kinetic_energy_of_another_atom_eV": 9.5, "fs": 50, "steps": 29, "drift_in_energy_as_percent_of_the_kick": 0.5}, {"kick_eV": 20.6, "outcome": "no damage: the crystal healed", "farthest_move_of_the_struck_atom_Å": 0.91, "most_kinetic_energy_of_another_atom_eV": 11.9, "fs": 70, "steps": 38, "drift_in_energy_as_percent_of_the_kick": 0.7}, {"kick_eV": 24.8, "outcome": "no damage: the crystal healed", "farthest_move_of_the_struck_atom_Å": 0.97, "most_kinetic_energy_of_another_atom_eV": 14.9, "fs": 76, "steps": 43, "drift_in_energy_as_percent_of_the_kick": 0.8}, {"kick_eV": 29.7, "outcome": "no damage: the crystal healed", "farthest_move_of_the_struck_atom_Å": 1.04, "most_kinetic_energy_of_another_atom_eV": 18.6, "fs": 87, "steps": 47, "drift_in_energy_as_percent_of_the_kick": 0.7}, {"kick_eV": 35.7, "outcome": "no damage: the crystal healed, after 2 O atoms had changed places", "farthest_move_of_the_struck_atom_Å": 1.12, "most_kinetic_energy_of_another_atom_eV": 23.2, "fs": 187, "steps": 87, "drift_in_energy_as_percent_of_the_kick": -0.7}, {"kick_eV": 39.1, "outcome": "damage (empty sites: 1 O; atoms between sites or sharing one: 2 O)", "farthest_move_of_the_struck_atom_Å": 1.16, "most_kinetic_energy_of_another_atom_eV": 25.9, "stored_energy_eV": 11.45, "fs": 236, "steps": 114, "drift_in_energy_as_percent_of_the_kick": 0.7}, {"kick_eV": 42.8, "outcome": "damage (empty sites: 1 O; atoms between sites or sharing one: 2 O)", "farthest_move_of_the_struck_atom_Å": 1.2, "most_kinetic_energy_of_another_atom_eV": 28.6, "stored_energy_eV": 11.45, "fs": 355, "steps": 151, "drift_in_energy_as_percent_of_the_kick": 0.3}], "course_of_the_weakest_damaging_kick_in_r²SCAN": {"kick_eV": 39.1, "columns": ["fs", "the struck atom's distance from its site, Å", "its kinetic energy, eV", "the cell's potential energy, eV"], "rows": [[3.37, 0.55, 32.18, 6.53], [4.73, 0.74, 21.81, 14.55], [7.75, 0.99, 3.12, 12.55], [10.98, 1.09, 0.85, 13.53], [15.8, 1.15, 0.46, 21.2], [24.09, 1.13, 0.8, 20.16], [36.37, 0.99, 1.04, 24.8], [53.55, 0.89, 0.1, 25.61], [81.15, 0.54, 0.58, 25.39], [122.17, 0.23, 0.2, 22.33], [181.43, 0.08, 0.26, 22.07]], "highest_potential_energy": {"eV": 26.93, "as_percent_of_the_kick": 69, "fs": 67.8, "the_struck_atom's_distance_from_its_site_Å": 0.76}, "most_kinetic_energy_of_another_atom": {"element": "O", "eV": 25.89, "fs": 9.1}, "closest_approaches_Å": {"Al–Al": 2.26, "Al–O": 1.14, "O–O": 1.29}, "error_of_the_PAW_files_for_two_free_atoms_that_close_as_percent_of_the_kick": {"Al–O": -0.4, "O–O": 0.1}}, "what_it_leaves_in_r²SCAN": {"kick_eV": 39.1, "the_struck_atom_ends": "on its own site, 0.1 Å from its start", "empty_sites": [{"element": "O", "from_the_struck_atom's_site_Å": 1.85}], "atoms_out_of_place": 2, "those_atoms": [{"atom": "another O (number 5)", "moved_Å": 3.92, "nearest_site": "O", "from_that_site_Å": 0.75, "from_the_nearest_empty_site_or_its_periodic_image_Å": 3.92, "shares_that_site_with_number": 66, "neighbours_Å": [["O", 1.45], ["Al", 1.84], ["Al", 1.91], ["Al", 2.27]]}, {"atom": "another O (number 66)", "moved_Å": 0.72, "nearest_site": "O", "from_that_site_Å": 0.72, "from_the_nearest_empty_site_or_its_periodic_image_Å": 5.32, "shares_that_site_with_number": 5, "neighbours_Å": [["O", 1.45], ["Al", 1.84], ["Al", 1.92], ["Al", 2.24]]}], "atoms_that_took_a_like_atom's_site": 0, "stored_energy_eV": 11.45, "stored_as_percent_of_the_kick": 29}, "energies_by_method": {"about": "Single points in VASP, without spin, on the r²SCAN structures from the kick of 39.1 eV, each less the perfect cell's energy in the same method. They show how far the methods agree on the energies behind the threshold, and aren't thresholds themselves.", "potential_energy_of_its_highest_frame": {"r²SCAN": {"eV": 26.93}, "PBEsol": {"eV": 25.51, "percent_over_r²SCAN": -5.3}, "RPBE": {"eV": 26.33, "percent_over_r²SCAN": -2.2}, "HSE06": {"eV": 26.76, "percent_over_r²SCAN": -0.6}, "with_other_settings": {"r²SCAN on four k-points": {"eV": 26.96, "percent_over_r²SCAN": 0.1}}, "the_methods_agree_on_its_sign": true}, "energy_stored_in_the_relaxed_damage": {"r²SCAN": {"eV": 11.44}, "PBEsol": {"eV": 10.6, "percent_over_r²SCAN": -7.4}, "RPBE": {"eV": 10.9, "percent_over_r²SCAN": -4.7}, "HSE06": {"eV": 11.22, "percent_over_r²SCAN": -1.9}, "with_other_settings": {"r²SCAN on four k-points": {"eV": 11.47, "percent_over_r²SCAN": 0.2}}, "the_methods_agree_on_its_sign": true}, "spin": "In r²SCAN, a start from parallel moments on the atoms around the damage finds no lower state with spin."}, "projectiles_from_r²SCAN's_threshold_for_any_damage": {"about": "The least energy with which each could hand a free atom of this element 37.4 eV, in one head-on collision. These aren't a real ion's thresholds: it loses energy on its way in and pushes on several atoms at once, but in a compound can hand on more by way of another element's atom.", "ions_eV": {"H": 269.0, "He": 83.1, "B": 45.8, "F": 38.6, "Ar": 38.9, "As": 48.0, "Xe": 66.1}, "electron_keV": 344.0}, "structures": {"about": "Lengths are in Å, positions are Cartesian, and atoms are counted from 0.", "primitive_cell": {"symbols": ["Al", "Al", "Al", "Al", "O", "O", "O", "O", "O", "O"], "cell": [[2.3763, 1.3719, 4.3244], [-2.3763, 1.3719, 4.3244], [0.0, -2.7439, 4.3244]], "positions": [[0.0, 0.0, 8.4078], [0.0, 0.0, 4.5653], [0.0, 0.0, 11.0518], [0.0, 0.0, 1.9213], [-0.9205, -1.3719, 5.4054], [0.9205, 1.3719, 7.5676], [1.6484, -0.1112, 5.4054], [-1.6484, 0.1112, 7.5676], [-0.7279, 1.4831, 5.4054], [0.7279, -1.4831, 7.5676]]}, "struck_atom_of_the_primitive_cell": 0, "supercell_in_primitive_vectors": [[2, -3, 0], [-3, 0, 2], [0, 2, -3]], "struck_atom_of_the_supercell": {"number": 0, "starts_at": [-4.752, -2.744, -0.24]}, "supercell_after_the_kick_of_39.1_eV": {"symbols": ["Al", "Al", "Al", "Al", "O", "O", "O", "O", "O", "O", "Al", "Al", "Al", "Al", "O", "O", "O", "O", "O", "O", "Al", "Al", "Al", "Al", "O", "O", "O", "O", "O", "O", "Al", "Al", "Al", "Al", "O", "O", "O", "O", "O", "O", "Al", "Al", "Al", "Al", "O", "O", "O", "O", "O", "O", "Al", "Al", "Al", "Al", "O", "O", "O", "O", "O", "O", "Al", "Al", "Al", "Al", "O", "O", "O", "O", "O", "O", "Al", "Al", "Al", "Al", "O", "O", "O", "O", "O", "O", "Al", "Al", "Al", "Al", "O", "O", "O", "O", "O", "O", "Al", "Al", "Al", "Al", "O", "O", "O", "O", "O", "O", "Al", "Al", "Al", "Al", "O", "O", "O", "O", "O", "O", "Al", "Al", "Al", "Al", "O", "O", "O", "O", "O", "O", "Al", "Al", "Al", "Al", "O", "O", "O", "O", "O", "O", "Al", "Al", "Al", "Al", "O", "O", "O", "O", "O", "O", "Al", "Al", "Al", "Al", "O", "O", "O", "O", "O", "O", "Al", "Al", "Al", "Al", "O", "O", "O", "O", "O", "O", "Al", "Al", "Al", "Al", "O", "O", "O", "O", "O", "O", "Al", "Al", "Al", "Al", "O", "O", "O", "O", "O", "O", "Al", "Al", "Al", "Al", "O", "O", "O", "O", "O", "O"], "cell": [[11.8813, -1.3719, -4.3244], [-7.1288, -9.6036, -4.3244], [-4.7525, 10.9755, -4.3244]], "positions": [[-4.71, -2.66, -0.3], [-4.75, -2.75, -4.09], [-4.76, -2.75, 2.39], [-4.75, -2.73, -6.73], [-5.67, -4.12, -3.25], [-1.27, 1.06, -2.77], [-3.11, -2.86, -3.23], [-6.41, -2.64, -1.08], [-5.52, -1.29, -3.25], [-4.03, -4.22, -1.08], [-4.73, -5.48, 4.08], [-4.75, -5.46, 0.24], [-4.7, -5.46, 6.72], [-4.76, -5.49, -2.41], [-5.66, -6.84, 1.06], [-3.83, -4.11, 3.24], [-3.1, -5.59, 1.08], [-6.4, -5.39, 3.25], [-5.48, -3.99, 1.08], [-4.0, -6.96, 3.24], [-7.12, 1.37, -0.24], [-7.13, 1.37, -4.09], [-7.13, 1.37, 2.4], [-7.14, 1.37, -6.73], [-8.05, 0.0, -3.25], [-6.2, 2.74, -1.08], [-5.5, 1.25, -3.25], [-8.76, 1.48, -1.08], [-7.85, 2.86, -3.25], [-6.4, -0.12, -1.08], [2.37, -6.86, -0.24], [2.37, -6.86, -4.08], [2.37, -6.86, 2.41], [2.38, -6.86, -6.72], [1.44, -8.23, -3.25], [3.29, -5.49, -1.08], [4.03, -6.96, -3.25], [0.72, -6.75, -1.08], [1.64, -5.38, -3.24], [3.05, -8.32, -1.14], [0.0, -2.77, -0.22], [0.0, -2.75, -4.08], [0.01, -2.75, 2.41], [0.01, -2.74, -6.73], [-0.92, -4.12, -3.24], [0.92, -1.39, -1.06], [1.65, -2.85, -3.24], [-1.66, -2.65, -1.08], [-0.71, -1.27, -3.24], [0.73, -4.23, -1.08], [0.0, -5.49, 4.09], [0.0, -5.5, 0.24], [0.0, -5.49, 6.73], [0.0, -5.49, -2.4], [-0.92, -6.87, 1.08], [0.92, -4.12, 3.24], [1.64, -5.6, 1.08], [-1.64, -5.38, 3.24], [-0.73, -4.01, 1.08], [0.73, -6.98, 3.25], [-2.38, 1.37, -0.23], [-2.5, 1.34, -4.11], [-2.38, 1.37, 2.41], [-2.38, 1.39, -6.74], [-3.37, -0.07, -3.24], [-1.45, 2.8, -1.03], [-0.31, 1.63, -3.7], [-4.01, 1.46, -1.08], [-3.13, 2.86, -3.26], [-1.7, -0.19, -0.99], [-2.38, -1.37, 4.09], [-2.37, -1.39, 0.28], [-2.38, -1.36, 6.74], [-2.37, -1.39, -2.4], [-3.29, -2.74, 1.09], [-1.46, 0.0, 3.25], [-0.72, -1.5, 1.1], [-4.03, -1.26, 3.25], [-3.12, 0.1, 1.1], [-1.64, -2.85, 3.25], [-4.76, 2.75, 4.08], [-4.75, 2.74, 0.24], [-4.77, 2.74, 6.72], [-4.76, 2.72, -2.4], [-5.67, 1.37, 1.08], [-3.84, 4.12, 3.24], [-3.11, 2.63, 1.09], [-6.4, 2.85, 3.24], [-5.48, 4.22, 1.08], [-4.03, 1.26, 3.25], [4.75, -2.74, -0.24], [4.75, -2.75, -4.08], [4.75, -2.75, 2.4], [4.74, -2.75, -6.72], [3.83, -4.11, -3.24], [5.67, -1.37, -1.08], [6.4, -2.84, -3.24], [3.1, -2.63, -1.08], [4.03, -1.26, -3.24], [5.48, -4.22, -1.08], [2.37, 1.38, -0.25], [2.4, 1.38, -4.09], [2.38, 1.37, 2.4], [2.39, 1.39, -6.75], [1.45, 0.0, -3.25], [3.3, 2.75, -1.08], [4.03, 1.26, -3.24], [0.71, 1.48, -1.11], [1.74, 2.9, -3.23], [3.1, -0.11, -1.09], [2.38, -1.37, 4.08], [2.38, -1.38, 0.24], [2.39, -1.37, 6.71], [2.38, -1.37, -2.41], [1.46, -2.75, 1.08], [3.29, 0.0, 3.24], [4.02, -1.48, 1.08], [0.73, -1.26, 3.25], [1.64, 0.11, 1.07], [3.1, -2.85, 3.24], [0.0, 5.5, -0.23], [0.0, 5.5, -4.09], [0.0, 5.49, 2.41], [0.0, 5.49, -6.73], [-0.92, 4.15, -3.22], [0.92, 6.86, -1.09], [1.66, 5.39, -3.25], [-1.65, 5.6, -1.08], [-0.73, 6.97, -3.25], [0.76, 4.03, -1.08], [0.01, 2.75, 4.08], [-0.01, 2.75, 0.25], [0.0, 2.75, 6.72], [0.09, 2.85, -2.38], [-0.92, 1.36, 1.08], [0.92, 4.12, 3.24], [1.64, 2.63, 1.07], [-1.65, 2.85, 3.24], [-0.72, 4.23, 1.09], [0.73, 1.26, 3.24], [0.07, 0.0, 8.34], [0.01, 0.0, 4.56], [-0.02, -0.06, 11.12], [0.0, 0.0, 1.93], [-0.91, -1.36, 5.42], [0.99, 1.36, 7.48], [1.66, -0.11, 5.39], [-1.64, 0.12, 7.61], [-0.73, 1.48, 5.4], [0.75, -1.49, 7.55], [-2.38, 6.86, 4.09], [-2.38, 6.86, 0.24], [-2.38, 6.86, 6.73], [-2.37, 6.85, -2.4], [-3.29, 5.48, 1.08], [-1.46, 8.23, 3.24], [-0.74, 6.75, 1.08], [-4.02, 6.97, 3.25], [-3.1, 8.34, 1.08], [-1.65, 5.38, 3.24], [7.08, -1.4, 4.11], [7.13, -1.37, 0.24], [7.16, -1.47, 6.78], [7.12, -1.37, -2.39], [6.21, -2.74, 1.08], [8.01, -0.02, 3.24], [8.78, -1.47, 1.09], [5.46, -1.27, 3.24], [6.39, 0.11, 1.08], [7.85, -2.85, 3.24], [4.76, 5.49, -0.24], [4.77, 5.5, -4.08], [4.75, 5.48, 2.4], [4.75, 5.48, -6.72], [3.87, 4.14, -3.24], [5.68, 6.87, -1.07], [6.41, 5.38, -3.24], [3.12, 5.61, -1.08], [4.03, 6.98, -3.24], [5.49, 4.01, -1.08], [4.74, 2.74, 4.08], [4.75, 2.74, 0.24], [4.77, 2.75, 6.72], [4.76, 2.75, -2.4], [3.83, 1.37, 1.08], [5.67, 4.11, 3.24], [6.39, 2.64, 1.08], [3.1, 2.86, 3.23], [4.02, 4.22, 1.08], [5.47, 1.26, 3.24]]}}, "run_times": ["r²SCAN relaxation of the crystal's own cell in VASP (10 atoms): 78 s on 16 vCPUs (AMD EPYC).", "r²SCAN relaxation in VASP (190 atoms): 475 s on 32 vCPUs (AMD EPYC).", "a leg of a r²SCAN trajectory in VASP, 14 runs (190 atoms): 1,137 to 3,998 s each on 32 vCPUs (AMD EPYC, Intel Xeon).", "r²SCAN relaxation after a trajectory, in VASP, 2 runs (190 atoms): 464 to 931 s each on 32 vCPUs (AMD EPYC, Intel Xeon).", "single points in VASP (r²SCAN, PBEsol, RPBE), 3 runs (190 atoms): 118 to 205 s each on 32 vCPUs (AMD EPYC, Intel Xeon).", "single point in VASP (r²SCAN), 4 runs (190 atoms): 312 to 545 s each on 32 vCPUs (AMD EPYC, Intel Xeon).", "single points in VASP (r²SCAN, HSE06), 3 runs (190 atoms): 737 to 806 s each on 32 vCPUs (AMD EPYC, Intel Xeon).", "r²SCAN single point in VASP, with Bader's charges by critic2 (190 atoms): 174 s on 32 vCPUs (AMD EPYC)."]}